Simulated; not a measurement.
{"formula": "Gd11Y5O24", "space_group": "C2", "property": "infrared spectrum", "method": {"name": "r²SCAN, from the harmonic vibrations at Γ and the Born charges, with those charges from Berry phases, and with the electronic permittivity in HSE06", "program": "dft", "known_error": "In our tests of r²SCAN on 200 measured infrared and Raman lines of 41 crystals, half of the frequencies were within 1.6% and nine in ten within 7%, soft ones worst, but no intensity was compared with a measurement; none of those tests was on a magnet."}, "notes": ["In our tests HSE06's electronic permittivity was 5% below the measured one in MnO, and 7 to 25% below PBEsol+U's in four oxides.", "By symmetry, the optical modes are 57A + 60B, seen in both Raman and infrared spectra.", "Only a few kinds of bond are examined in naming a mode's motion, so it may also stretch others.", "The lines are at their harmonic, transverse frequencies. Stability away from Γ wasn't calculated. Intensities are areas, averaged over directions and for a mole of the formula as it's written. A relative one has the largest as 100. Brackets give the direction of the field that is absorbed. Only the main shares of the kinetic energy are given.", "The remaining notes are on the crystal's structure and ground state.", "The gap in r²SCAN is typically 20 to 30% too narrow, by our tests.", "r²SCAN can choose the wrong magnetic order, or give one to a crystal that really has none."], "caution": "Some of these results are doubtful; see the notes after them.", "structure": {"cell": {"a": 15.182, "b": 10.738, "c": 10.741, "beta": 134.95}, "sites": [["Gd", "2a", 0, -0.0003, 0], ["Gd", "2a", 0, 0.5, 0], ["Gd", "2b", 0, 0.4355, 0.5], ["Gd", "4c", 0.2173, 0.9673, 0.4679], ["Gd", "4c", 0.2181, 0.4677, 0.9682], ["Gd", "4c", 0.2495, 0.217, 0.7171], ["Gd", "4c", 0.2498, 0.7182, 0.7816], ["Y", "2b", 0, 0.9346, 0.5], ["Y", "4c", 0.0005, 0.217, 0.7499], ["Y", "4c", -0.0002, 0.7181, 0.2502], ["O", "4c", 0.0962, 0.0871, 0.4871], ["O", "4c", 0.0976, 0.3463, 0.9868], ["O", "4c", 0.0978, 0.5892, 0.7084], ["O", "4c", 0.0978, 0.8463, 0.2086], ["O", "4c", 0.1279, 0.8588, 0.7786], ["O", "4c", 0.1288, 0.0783, 0.9769], ["O", "4c", 0.1287, 0.3563, 0.4761], ["O", "4c", 0.1288, 0.5782, 0.2814], ["O", "4c", 0.1375, 0.816, 0.5175], ["O", "4c", 0.1394, 0.6204, 0.0179], ["O", "4c", 0.1396, 0.1202, 0.2616], ["O", "4c", 0.1396, 0.3155, 0.7608]], "relaxed_in": "r²SCAN", "starting_structure": "a guess, made by putting other elements into another crystal's structure, and relaxing or resizing it with learned potentials"}, "values": {"infrared_active_lines": 117, "strongest_line_cm-1": 273, "its_intensity_km_per_mol": 3987, "total_intensity_km_per_mol": 33342, "highest_polar_longitudinal_frequency_cm-1": 603, "lines": [{"frequency_cm-1": 95, "symmetry": "A (∥ b)", "relative_intensity": 0, "raman_active": true, "kinetic_energy": "Gd 93%"}, {"frequency_cm-1": 95, "symmetry": "B (⊥ b)", "relative_intensity": 0, "raman_active": true, "kinetic_energy": "Gd 93%"}, {"frequency_cm-1": 96, "symmetry": "B (⊥ b)", "relative_intensity": 0, "raman_active": true, "kinetic_energy": "Gd 89%"}, {"frequency_cm-1": 98, "symmetry": "A (∥ b)", "relative_intensity": 0, "raman_active": true, "kinetic_energy": "Gd 68%, Y 24%"}, {"frequency_cm-1": 98, "symmetry": "B (⊥ b)", "relative_intensity": 0, "raman_active": true, "kinetic_energy": "Gd 70%, Y 23%"}, {"frequency_cm-1": 99, "symmetry": "B (⊥ b)", "relative_intensity": 0, "raman_active": true, "kinetic_energy": "Gd 91%"}, {"frequency_cm-1": 99, "symmetry": "A (∥ b)", "relative_intensity": 0, "raman_active": true, "kinetic_energy": "Gd 70%, Y 25%"}, {"frequency_cm-1": 101, "symmetry": "A (∥ b)", "relative_intensity": 0, "raman_active": true, "kinetic_energy": "Gd 71%, Y 24%"}, {"frequency_cm-1": 103, "symmetry": "B (⊥ b)", "relative_intensity": 0, "raman_active": true, "kinetic_energy": "Gd 84%"}, {"frequency_cm-1": 104, "symmetry": "B (⊥ b)", "relative_intensity": 0, "raman_active": true, "kinetic_energy": "Gd 69%, Y 24%"}, {"frequency_cm-1": 104, "symmetry": "A (∥ b)", "relative_intensity": 0, "raman_active": true, "kinetic_energy": "Gd 74%, Y 21%"}, {"frequency_cm-1": 108, "symmetry": "A (∥ b)", "relative_intensity": 0, "raman_active": true, "kinetic_energy": "Gd 68%, Y 26%"}, {"frequency_cm-1": 120, "symmetry": "A (∥ b)", "relative_intensity": 0, "raman_active": true, "kinetic_energy": "Gd 91%"}, {"frequency_cm-1": 130, "symmetry": "B (⊥ b)", "relative_intensity": 0, "raman_active": true, "kinetic_energy": "Gd 95%"}, {"frequency_cm-1": 130, "symmetry": "B (⊥ b)", "relative_intensity": 0, "raman_active": true, "kinetic_energy": "Gd 84%"}, {"frequency_cm-1": 130, "symmetry": "A (∥ b)", "relative_intensity": 0, "raman_active": true, "kinetic_energy": "Gd 81%"}, {"frequency_cm-1": 131, "symmetry": "B (⊥ b)", "relative_intensity": 0, "raman_active": true, "kinetic_energy": "Gd 93%"}, {"frequency_cm-1": 133, "symmetry": "A (∥ b)", "relative_intensity": 0, "raman_active": true, "kinetic_energy": "Gd 93%"}, {"frequency_cm-1": 133, "symmetry": "B (⊥ b)", "relative_intensity": 0, "raman_active": true, "kinetic_energy": "Gd 94%"}, {"frequency_cm-1": 134, "symmetry": "B (⊥ b)", "relative_intensity": 0, "raman_active": true, "kinetic_energy": "Gd 76%, Y 20%"}, {"frequency_cm-1": 135, "symmetry": "A (∥ b)", "relative_intensity": 0, "raman_active": true, "kinetic_energy": "Gd 92%"}, {"frequency_cm-1": 144, "symmetry": "B (⊥ b)", "relative_intensity": 0, "raman_active": true, "kinetic_energy": "Y 51%, Gd 47%"}, {"frequency_cm-1": 144, "symmetry": "A (∥ b)", "relative_intensity": 0, "raman_active": true, "kinetic_energy": "Gd 53%, Y 46%"}, {"frequency_cm-1": 145, "symmetry": "A (∥ b)", "relative_intensity": 0, "raman_active": true, "kinetic_energy": "Gd 91%"}, {"frequency_cm-1": 148, "symmetry": "B (⊥ b)", "relative_intensity": 0, "raman_active": true, "kinetic_energy": "Gd 61%, Y 35%"}, {"frequency_cm-1": 150, "symmetry": "B (⊥ b)", "relative_intensity": 0, "raman_active": true, "kinetic_energy": "Y 64%, Gd 34%"}, {"frequency_cm-1": 153, "symmetry": "A (∥ b)", "relative_intensity": 0, "raman_active": true, "kinetic_energy": "Gd 73%, Y 21%"}, {"frequency_cm-1": 166, "symmetry": "B (⊥ b)", "relative_intensity": 0, "raman_active": true, "kinetic_energy": "Y 59%, Gd 35%"}, {"frequency_cm-1": 167, "symmetry": "A (∥ b)", "relative_intensity": 0, "raman_active": true, "kinetic_energy": "Y 59%, Gd 35%"}, {"frequency_cm-1": 170, "symmetry": "B (⊥ b)", "relative_intensity": 0, "raman_active": true, "kinetic_energy": "Y 48%, Gd 46%"}, {"frequency_cm-1": 176, "symmetry": "B (⊥ b)", "relative_intensity": 0, "raman_active": true, "kinetic_energy": "Gd 94%"}, {"frequency_cm-1": 180, "symmetry": "B (⊥ b)", "relative_intensity": 0, "raman_active": true, "kinetic_energy": "Gd 89%"}, {"frequency_cm-1": 181, "symmetry": "A (∥ b)", "relative_intensity": 0, "raman_active": true, "kinetic_energy": "Gd 78%, Y 17%"}, {"frequency_cm-1": 183, "symmetry": "A (∥ b)", "relative_intensity": 0, "raman_active": true, "kinetic_energy": "Gd 88%"}, {"frequency_cm-1": 187, "symmetry": "B (⊥ b)", "relative_intensity": 0, "raman_active": true, "kinetic_energy": "Gd 72%, Y 21%"}, {"frequency_cm-1": 195, "symmetry": "A (∥ b)", "relative_intensity": 0, "raman_active": true, "kinetic_energy": "Y 55%, Gd 39%"}, {"frequency_cm-1": 202, "symmetry": "B (⊥ b)", "relative_intensity": 0, "raman_active": true, "kinetic_energy": "Y 54%, Gd 39%"}, {"frequency_cm-1": 211, "symmetry": "A (∥ b)", "relative_intensity": 1, "raman_active": true, "kinetic_energy": "Y 63%, Gd 24%"}, {"frequency_cm-1": 212, "symmetry": "B (⊥ b)", "relative_intensity": 0, "raman_active": true, "kinetic_energy": "Y 63%, Gd 25%"}, {"frequency_cm-1": 214, "symmetry": "A (∥ b)", "relative_intensity": 0, "raman_active": true, "kinetic_energy": "Y 69%, Gd 22%"}, {"frequency_cm-1": 217, "symmetry": "B (⊥ b)", "relative_intensity": 2, "raman_active": true, "kinetic_energy": "Y 67%, Gd 19%"}, {"frequency_cm-1": 218, "symmetry": "A (∥ b)", "relative_intensity": 0, "raman_active": true, "kinetic_energy": "Y 73%, Gd 18%"}, {"frequency_cm-1": 246, "symmetry": "B (⊥ b)", "relative_intensity": 7, "raman_active": true, "kinetic_energy": "Gd 49%, Y 41%"}, {"frequency_cm-1": 249, "symmetry": "A (∥ b)", "relative_intensity": 2, "raman_active": true, "kinetic_energy": "Y 53%, Gd 41%"}, {"frequency_cm-1": 251, "symmetry": "B (⊥ b)", "relative_intensity": 6, "raman_active": true, "kinetic_energy": "Y 52%, Gd 38%"}, {"frequency_cm-1": 273, "symmetry": "B (⊥ b)", "relative_intensity": 100, "raman_active": true, "kinetic_energy": "O 81%", "motion": "stretches Gd–O and Y–O"}, {"frequency_cm-1": 273, "symmetry": "A (∥ b)", "relative_intensity": 95, "raman_active": true, "kinetic_energy": "O 85%"}, {"frequency_cm-1": 274, "symmetry": "B (⊥ b)", "relative_intensity": 90, "raman_active": true, "kinetic_energy": "O 82%", "motion": "stretches Y–O and Gd–O"}, {"frequency_cm-1": 292, "symmetry": "A (∥ b)", "relative_intensity": 8, "raman_active": true, "kinetic_energy": "O 94%", "motion": "stretches Y–O"}, {"frequency_cm-1": 297, "symmetry": "A (∥ b)", "relative_intensity": 34, "raman_active": true, "kinetic_energy": "O 86%", "motion": "stretches Gd–O"}, {"frequency_cm-1": 299, "symmetry": "B (⊥ b)", "relative_intensity": 34, "raman_active": true, "kinetic_energy": "O 86%", "motion": "stretches Gd–O"}, {"frequency_cm-1": 300, "symmetry": "B (⊥ b)", "relative_intensity": 30, "raman_active": true, "kinetic_energy": "O 88%", "motion": "stretches Gd–O"}, {"frequency_cm-1": 300, "symmetry": "A (∥ b)", "relative_intensity": 0, "raman_active": true, "kinetic_energy": "O 96%", "motion": "stretches Gd–O"}, {"frequency_cm-1": 301, "symmetry": "B (⊥ b)", "relative_intensity": 0, "raman_active": true, "kinetic_energy": "O 95%", "motion": "stretches Gd–O"}, {"frequency_cm-1": 303, "symmetry": "B (⊥ b)", "relative_intensity": 14, "raman_active": true, "kinetic_energy": "O 92%", "motion": "stretches Gd–O"}, {"frequency_cm-1": 307, "symmetry": "B (⊥ b)", "relative_intensity": 0, "raman_active": true, "kinetic_energy": "O 97%", "motion": "stretches Gd–O"}, {"frequency_cm-1": 308, "symmetry": "A (∥ b)", "relative_intensity": 0, "raman_active": true, "kinetic_energy": "O 98%", "motion": "stretches Gd–O"}, {"frequency_cm-1": 308, "symmetry": "B (⊥ b)", "relative_intensity": 0, "raman_active": true, "kinetic_energy": "O 98%", "motion": "stretches Gd–O"}, {"frequency_cm-1": 310, "symmetry": "B (⊥ b)", "relative_intensity": 26, "raman_active": true, "kinetic_energy": "O 93%"}, {"frequency_cm-1": 311, "symmetry": "B (⊥ b)", "relative_intensity": 31, "raman_active": true, "kinetic_energy": "O 93%", "motion": "stretches Gd–O"}, {"frequency_cm-1": 312, "symmetry": "A (∥ b)", "relative_intensity": 30, "raman_active": true, "kinetic_energy": "O 94%", "motion": "stretches Gd–O and Y–O"}, {"frequency_cm-1": 314, "symmetry": "A (∥ b)", "relative_intensity": 0, "raman_active": true, "kinetic_energy": "O 98%", "motion": "stretches Gd–O"}, {"frequency_cm-1": 315, "symmetry": "A (∥ b)", "relative_intensity": 2, "raman_active": true, "kinetic_energy": "O 98%", "motion": "stretches Gd–O"}, {"frequency_cm-1": 327, "symmetry": "A (∥ b)", "relative_intensity": 0, "raman_active": true, "kinetic_energy": "O 98%", "motion": "stretches Gd–O"}, {"frequency_cm-1": 328, "symmetry": "B (⊥ b)", "relative_intensity": 0, "raman_active": true, "kinetic_energy": "O 98%", "motion": "stretches Gd–O"}, {"frequency_cm-1": 329, "symmetry": "B (⊥ b)", "relative_intensity": 1, "raman_active": true, "kinetic_energy": "O 98%"}, {"frequency_cm-1": 333, "symmetry": "A (∥ b)", "relative_intensity": 3, "raman_active": true, "kinetic_energy": "O 97%", "motion": "stretches Gd–O"}, {"frequency_cm-1": 334, "symmetry": "B (⊥ b)", "relative_intensity": 3, "raman_active": true, "kinetic_energy": "O 97%", "motion": "stretches Gd–O"}, {"frequency_cm-1": 334, "symmetry": "B (⊥ b)", "relative_intensity": 5, "raman_active": true, "kinetic_energy": "O 97%", "motion": "stretches Gd–O"}, {"frequency_cm-1": 334, "symmetry": "A (∥ b)", "relative_intensity": 3, "raman_active": true, "kinetic_energy": "O 96%", "motion": "stretches Gd–O"}, {"frequency_cm-1": 336, "symmetry": "A (∥ b)", "relative_intensity": 0, "raman_active": true, "kinetic_energy": "O 96%", "motion": "stretches Gd–O"}, {"frequency_cm-1": 339, "symmetry": "A (∥ b)", "relative_intensity": 79, "raman_active": true, "kinetic_energy": "O 93%", "motion": "stretches Y–O"}, {"frequency_cm-1": 340, "symmetry": "B (⊥ b)", "relative_intensity": 85, "raman_active": true, "kinetic_energy": "O 92%", "motion": "stretches Y–O"}, {"frequency_cm-1": 341, "symmetry": "B (⊥ b)", "relative_intensity": 88, "raman_active": true, "kinetic_energy": "O 92%", "motion": "stretches Y–O"}, {"frequency_cm-1": 343, "symmetry": "A (∥ b)", "relative_intensity": 2, "raman_active": true, "kinetic_energy": "O 96%", "motion": "stretches Gd–O"}, {"frequency_cm-1": 357, "symmetry": "B (⊥ b)", "relative_intensity": 0, "raman_active": true, "kinetic_energy": "O 95%", "motion": "stretches Gd–O"}, {"frequency_cm-1": 358, "symmetry": "A (∥ b)", "relative_intensity": 0, "raman_active": true, "kinetic_energy": "O 96%", "motion": "stretches Gd–O"}, {"frequency_cm-1": 360, "symmetry": "B (⊥ b)", "relative_intensity": 0, "raman_active": true, "kinetic_energy": "O 95%", "motion": "stretches Gd–O"}, {"frequency_cm-1": 360, "symmetry": "A (∥ b)", "relative_intensity": 0, "raman_active": true, "kinetic_energy": "O 96%", "motion": "stretches Y–O and Gd–O"}, {"frequency_cm-1": 361, "symmetry": "A (∥ b)", "relative_intensity": 0, "raman_active": true, "kinetic_energy": "O 97%", "motion": "stretches Gd–O and Y–O"}, {"frequency_cm-1": 370, "symmetry": "B (⊥ b)", "relative_intensity": 0, "raman_active": true, "kinetic_energy": "O 97%", "motion": "stretches Gd–O"}, {"frequency_cm-1": 371, "symmetry": "A (∥ b)", "relative_intensity": 0, "raman_active": true, "kinetic_energy": "O 97%", "motion": "stretches Gd–O"}, {"frequency_cm-1": 373, "symmetry": "B (⊥ b)", "relative_intensity": 0, "raman_active": true, "kinetic_energy": "O 97%", "motion": "stretches Gd–O"}, {"frequency_cm-1": 375, "symmetry": "A (∥ b)", "relative_intensity": 0, "raman_active": true, "kinetic_energy": "O 94%", "motion": "stretches Y–O and Gd–O"}, {"frequency_cm-1": 378, "symmetry": "A (∥ b)", "relative_intensity": 0, "raman_active": true, "kinetic_energy": "O 93%", "motion": "stretches Y–O and Gd–O"}, {"frequency_cm-1": 387, "symmetry": "B (⊥ b)", "relative_intensity": 4, "raman_active": true, "kinetic_energy": "O 99%", "motion": "stretches Gd–O"}, {"frequency_cm-1": 389, "symmetry": "A (∥ b)", "relative_intensity": 4, "raman_active": true, "kinetic_energy": "O 99%", "motion": "stretches Gd–O"}, {"frequency_cm-1": 389, "symmetry": "B (⊥ b)", "relative_intensity": 4, "raman_active": true, "kinetic_energy": "O 98%", "motion": "stretches Gd–O"}, {"frequency_cm-1": 398, "symmetry": "A (∥ b)", "relative_intensity": 0, "raman_active": true, "kinetic_energy": "O 98%", "motion": "stretches Gd–O"}, {"frequency_cm-1": 410, "symmetry": "B (⊥ b)", "relative_intensity": 0, "raman_active": true, "kinetic_energy": "O 98%", "motion": "stretches Gd–O"}, {"frequency_cm-1": 411, "symmetry": "A (∥ b)", "relative_intensity": 0, "raman_active": true, "kinetic_energy": "O 97%", "motion": "stretches Gd–O"}, {"frequency_cm-1": 412, "symmetry": "B (⊥ b)", "relative_intensity": 0, "raman_active": true, "kinetic_energy": "O 98%", "motion": "stretches Gd–O and Y–O"}, {"frequency_cm-1": 415, "symmetry": "A (∥ b)", "relative_intensity": 0, "raman_active": true, "kinetic_energy": "O 98%", "motion": "stretches Gd–O"}, {"frequency_cm-1": 431, "symmetry": "B (⊥ b)", "relative_intensity": 2, "raman_active": true, "kinetic_energy": "O 98%", "motion": "stretches Gd–O"}, {"frequency_cm-1": 432, "symmetry": "B (⊥ b)", "relative_intensity": 3, "raman_active": true, "kinetic_energy": "O 98%", "motion": "stretches Gd–O and Y–O"}, {"frequency_cm-1": 433, "symmetry": "A (∥ b)", "relative_intensity": 3, "raman_active": true, "kinetic_energy": "O 99%", "motion": "stretches Gd–O"}, {"frequency_cm-1": 440, "symmetry": "B (⊥ b)", "relative_intensity": 0, "raman_active": true, "kinetic_energy": "O 99%", "motion": "stretches Gd–O"}, {"frequency_cm-1": 442, "symmetry": "A (∥ b)", "relative_intensity": 0, "raman_active": true, "kinetic_energy": "O 99%", "motion": "stretches Gd–O"}, {"frequency_cm-1": 442, "symmetry": "B (⊥ b)", "relative_intensity": 0, "raman_active": true, "kinetic_energy": "O 99%", "motion": "stretches Gd–O"}, {"frequency_cm-1": 454, "symmetry": "B (⊥ b)", "relative_intensity": 0, "raman_active": true, "kinetic_energy": "O 99%", "motion": "stretches Gd–O"}, {"frequency_cm-1": 455, "symmetry": "A (∥ b)", "relative_intensity": 0, "raman_active": true, "kinetic_energy": "O 99%", "motion": "stretches Gd–O"}, {"frequency_cm-1": 457, "symmetry": "B (⊥ b)", "relative_intensity": 0, "raman_active": true, "kinetic_energy": "O 99%", "motion": "stretches Gd–O"}, {"frequency_cm-1": 497, "symmetry": "A (∥ b)", "relative_intensity": 0, "raman_active": true, "kinetic_energy": "O 96%", "motion": "stretches Gd–O"}, {"frequency_cm-1": 509, "symmetry": "B (⊥ b)", "relative_intensity": 0, "raman_active": true, "kinetic_energy": "O 97%"}, {"frequency_cm-1": 510, "symmetry": "A (∥ b)", "relative_intensity": 0, "raman_active": true, "kinetic_energy": "O 97%", "motion": "stretches Y–O and Gd–O"}, {"frequency_cm-1": 511, "symmetry": "B (⊥ b)", "relative_intensity": 0, "raman_active": true, "kinetic_energy": "O 97%", "motion": "stretches Y–O and Gd–O"}, {"frequency_cm-1": 541, "symmetry": "A (∥ b)", "relative_intensity": 7, "raman_active": true, "kinetic_energy": "O 96%", "motion": "stretches Gd–O"}, {"frequency_cm-1": 542, "symmetry": "B (⊥ b)", "relative_intensity": 8, "raman_active": true, "kinetic_energy": "O 96%", "motion": "stretches Gd–O"}, {"frequency_cm-1": 542, "symmetry": "B (⊥ b)", "relative_intensity": 7, "raman_active": true, "kinetic_energy": "O 95%", "motion": "stretches Gd–O"}, {"frequency_cm-1": 548, "symmetry": "A (∥ b)", "relative_intensity": 0, "raman_active": true, "kinetic_energy": "O 100%", "motion": "stretches Y–O"}, {"frequency_cm-1": 556, "symmetry": "A (∥ b)", "relative_intensity": 0, "raman_active": true, "kinetic_energy": "O 100%", "motion": "stretches Gd–O"}, {"frequency_cm-1": 557, "symmetry": "A (∥ b)", "relative_intensity": 0, "raman_active": true, "kinetic_energy": "O 100%", "motion": "stretches Gd–O"}, {"frequency_cm-1": 568, "symmetry": "A (∥ b)", "relative_intensity": 0, "raman_active": true, "kinetic_energy": "O 96%", "motion": "stretches Gd–O"}, {"frequency_cm-1": 570, "symmetry": "A (∥ b)", "relative_intensity": 0, "raman_active": true, "kinetic_energy": "O 96%", "motion": "stretches Gd–O"}, {"frequency_cm-1": 572, "symmetry": "A (∥ b)", "relative_intensity": 0, "raman_active": true, "kinetic_energy": "O 98%", "motion": "stretches Gd–O and Y–O"}, {"frequency_cm-1": 572, "symmetry": "B (⊥ b)", "relative_intensity": 0, "raman_active": true, "kinetic_energy": "O 97%", "motion": "stretches Gd–O"}, {"frequency_cm-1": 573, "symmetry": "B (⊥ b)", "relative_intensity": 0, "raman_active": true, "kinetic_energy": "O 98%", "motion": "stretches Gd–O"}]}, "ground_state": {"method": "r²SCAN", "program": "dft", "energy_above_hull_meV_per_atom": 0, "magnetic_order": "ferrimagnetic"}, "notes_on_the_results": {"notes": ["The second strongest line, at 273 cm⁻¹, is 95% as strong as the strongest, so a small error could make them change places.", "The Born charges, as means over directions and each element's atoms, are 3.74 for Gd, 3.80 for Y and −2.51 for O. A line's dipole needn't follow from the mean Born charges, since their principal values run from 2.87 to 4.33 for Y."]}, "run_times": {"this_property": ["r²SCAN finite-difference Γ-point phonons with their ground state (40 atoms, 24 k-points, spin-polarised): 76 min on 16 vCPUs (AMD EPYC).", "r²SCAN single point with Berry-phase polarisation, 121 runs (40 atoms, 3×3×3 k-mesh, spin-polarised): 42 to 80 s each on 16 vCPUs (AMD EPYC), summing to 1.9 h.", "HSE06 single point (40 atoms, 4 k-points, spin-polarised): 64 s on 16 vCPUs (AMD EPYC).", "HSE06 DFPT permittivity and Born charges with their ground state (40 atoms, 4 k-points, further k-points of its own for the field's response, spin-polarised): 10 min on 32 vCPUs (AMD EPYC).", "Together these used 57 vCPU-hours."]}}